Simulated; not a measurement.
{"formula": "CoPuO4", "space_group": "Cmmm", "property": "relaxed structure and formation energy", "method": {"name": "r²SCAN+U (U = 2.3 eV on Co and 1 eV on Pu)", "program": "dft", "known_error": "On 18 oxides and halides of Np and Pu in our tests, each left out of the fit of its elements' energies, it missed measured formation enthalpies by 0.04 eV per atom on average, but, partly against estimated enthalpies, it put some halides 0.05 to 0.27 too low."}, "notes": ["A learned potential took the relaxation's first steps, and DFT finished it. No distortion of lower symmetry was looked for, except any that an order of spins or orbitals brings, so the crystal may be unstable against one.", "The values with spin–orbit coupling rest on a further run, with no atom moved and the spins started along c. All the others leave it out.", "The hull is built from a list of measured and predicted phases of these elements, in the same method. Most of those were relaxed by a learned potential and then loosely by DFT, which in a few left the potential's cell as it was.", "The energies of the metals with a U, and of O₂, F₂ and Cl₂, each have a shift that is fitted to measured formation enthalpies.", "The density takes Pu's mass number as 244.", "A label such as O1 counts that element's sites, in the structure's order.", "The formation energy is relative to Co's fitted energy, Pu's fitted energy and O₂'s fitted energy.", "Our list of phases has no other structure of this formula, so none was compared.", "The moments on plutonium are the spins alone, without the orbital moment, which opposes the spin and is usually as large or larger. The real moments on plutonium, and their order, may be quite different, or they may vanish.", "Plutonium has no stable isotope, so this crystal is radioactive.", "Its gap is called direct or indirect in the zone of the magnetic cell, which is twice as large as the crystal's primitive cell and folds its bands.", "The formation energy isn't corrected for spin–orbit coupling.", "In our tests on oxides, the gap in r²SCAN with a U missed measured ones by 0.5 eV on average, and was about as often too wide as too narrow.", "r²SCAN+U can choose the wrong magnetic order, or give one to a crystal that really has none."], "caution": "Some of these results are doubtful; see the notes after them.", "values": {"formation_energy_eV_per_atom": -2.153, "energy_above_hull_meV_per_atom": 163, "band_gap_eV": 0.84, "gap_is_direct": false, "least_direct_gap_eV": 0.96, "density_g_per_cm3": 8.35, "volume_Å3_per_atom": 12.16, "magnetic_order": "antiferromagnetic", "kind_of_order_is_decided_in_this_method": true, "net_moment_μB_per_formula_unit": 0.0, "band_gap_with_spin_orbit_eV": 0.81, "dimensions_of_bonding": 3, "is_polar": false, "nearest_neighbours_Å": {"Pu–O": 1.91, "Co–O": 1.95}, "neighbours": {"Co": "6 O (2 at 1.95 and 4 at 2.18 Å) [CoO₆ octahedron, uneven bonds, angles 74 to 106°]", "Pu": "6 O (2 at 1.91 and 4 at 2.17 Å, the nearest two 180° apart) [PuO₆ octahedron, uneven bonds, angles 74 to 106°]", "O1": "1 Pu at 1.91 Å and 2 Co at 2.18 Å", "O2": "1 Co at 1.95 Å and 2 Pu at 2.17 Å"}, "shortest_distances_of_other_pairs_Å": {"Co–Co": 3.48, "Pu–Pu": 3.48, "Co–Pu": 3.67}, "lowest_mixture_of_other_formulas": [{"formula": "PuO2", "space_group": "Fm-3m", "share_of_atoms": 0.5, "formation_energy_eV_per_atom": -3.613, "structure_is_from": "the Materials Project"}, {"formula": "Co3O4", "space_group": "Fd-3m", "share_of_atoms": 0.389, "formation_energy_eV_per_atom": -1.309, "structure_is_from": "the Materials Project"}, {"formula": "O2", "share_of_atoms": 0.111}], "energy_above_that_mixture_meV_per_atom": 163}, "structure": {"cell": {"a": 6.455, "b": 6.501, "c": 3.477}, "sites": [["Co", "2a", 0, 0, 0], ["Pu", "2c", 0.5, 0, 0.5], ["O", "4h", 0.2045, 0, 0.5], ["O", "4i", 0, 0.2998, 0]], "relaxed_in": "r²SCAN+U (U = 2.3 eV on Co and 1 eV on Pu)", "before_relaxation": {"source": "a calculated one from the Alexandria database", "space_group": "Cmmm", "cell": {"a": 6.549, "b": 6.608, "c": 3.441}, "sites": [["Co", "2a", 0, 0, 0], ["Pu", "2c", 0.5, 0, 0.5], ["O", "4h", 0.2025, 0, 0.5], ["O", "4i", 0, 0.3012, 0]]}}, "notes_on_the_results": {"notes": ["Through its 6 O, Co shares edges with 2 Co, and corners with 8 Pu. Through its 6 O, Pu shares edges with 2 Pu, and corners with 8 Co.", "The relaxed crystal is itself among the listed phases, one built by analogy.", "An order of the f orbitals strains the crystal by up to 1.0% and shifts atoms by up to 0.05 Å, which is averaged out in the structure that is given.", "Occupations of the d and f shells' natural orbitals, out of 1 for each spin, with U = 2.3 eV on Co and 1 eV on Pu: Co, majority 1.00, 0.99 × 2, 0.98, 0.97 and minority 0.99, 0.96, 0.16, 0.08, 0.06; Pu, majority 0.99, 0.96, 0.61, 0.40, 0.34, 0.24, 0.17 and minority 0.38, 0.24, 0.18, 0.15, 0.10, 0.07, 0.01. These 5f orbitals are found without spin–orbit coupling, which would mix them, so the real states are combinations of them.", "The electrons with a U may settle in several states, and this is the lowest that a search found in this cell. The orbitals with a U have less symmetry than the starting structure, and the atoms were free to follow."]}, "run_times": {"relaxation_and_ground_state": ["The learned potential PET-OMat, first guess at the structure, which DFT may not use (6 atoms): 8 s on 4 vCPUs (Intel Xeon).", "r²SCAN+U single point, 25 runs: from 17 s (6 atoms, 160 k-points, light settings) to 1.8 min (6 atoms, 512 k-points, spin-polarised) on 4 vCPUs (Intel Xeon), summing to 17 min.", "r²SCAN+U single point, 2 runs (12 atoms, 90 k-points, spin-polarised, light settings): 16 to 18 s each on 16 vCPUs (Intel Xeon).", "r²SCAN+U search for the lowest filling of the orbitals, 3 runs (spin-polarised, light settings): from 34 s (12 atoms, 30 k-points) to 93 s (6 atoms, 54 k-points) on 4 vCPUs (Intel Xeon), summing to 2.8 min.", "r²SCAN+U relaxation (6 atoms, 250 k-points, spin-polarised, 10 steps): 5.9 min on 4 vCPUs (Intel Xeon).", "r²SCAN+U relaxation, 5 runs (spin-polarised): from 53 s (6 atoms, 250 k-points, 6 steps) to 1.9 min (12 atoms, 252 k-points, 7 steps) on 16 vCPUs (Intel Xeon), summing to 6.0 min.", "r²SCAN+U single point with band energies, 3 runs (12 atoms, 252 k-points, spin-polarised): from 20 s (bands at 47 k-points) to 43 s (bands at 212 k-points) on 16 vCPUs (Intel Xeon), summing to 86 s.", "r²SCAN+U single point with band energies (12 atoms, 80 k-points, bands at 15 k-points, spin-polarised): 45 s on 4 vCPUs (Intel Xeon).", "r²SCAN+U+SOC single point with band energies (12 atoms, 80 k-points, bands at 15 k-points): 1.8 min on 16 vCPUs (Intel Xeon).", "Together these used 4.4 vCPU-hours."]}}